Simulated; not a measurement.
{"formula": "Mg2InIrO6", "space_group": "R3", "property": "band gap", "method": {"name": "HSE06, without phonons or spin–orbit coupling", "program": "dft", "known_error": "In our one test on a magnet of a 4d or 5d metal HSE06's gap was about 2 eV wider than the measured one, and in 44 magnetic insulators of 3d metals it missed by 0.7 eV on average."}, "notes": ["Whether the gap is direct is judged in the zone of the magnetic cell, which is twice as large as the crystal's primitive cell and folds its bands.", "Spin–orbit coupling, which is left out, may change this gap.", "An atomic sphere holds only a third to three quarters of a 4d or 5d ion's spin.", "The remaining notes are on the crystal's structure and ground state.", "The magnetic orders were compared without spin–orbit coupling, which is strong on Ir, and can change which is lowest.", "r²SCAN can choose the wrong magnetic order, or give one to a crystal that really has none."], "caution": "Some of these results are doubtful; see the notes after them.", "values": {"band_gap_eV": 1.52, "gap_type": "indirect, but nearly direct", "least_direct_gap_eV": 1.55, "band_gap_with_spin_orbit_eV": null, "sizes_of_the_largest_moments_within_atomic_spheres_μB": {"Ir": 0.89, "O": 0.23}}, "structure": {"cell": {"a": 5.22, "c": 14.03}, "sites": [["Mg", "3a", 0, 0, 0], ["Mg", "3a", 0, 0, 0.4927], ["In", "3a", 0, 0, 0.209], ["Ir", "3a", 0, 0, 0.6963], ["O", "9b", 0.0121, 0.7154, 0.6049], ["O", "9b", 0.0256, 0.3394, 0.7658]], "relaxed_in": "r²SCAN", "starting_structure": "a calculated one from the Alexandria database"}, "ground_state": {"method": "r²SCAN", "program": "dft", "energy_above_hull_meV_per_atom": 74, "band_gap_eV": 0.3, "band_gap_with_spin_orbit_eV": 0.3, "magnetic_order": "antiferromagnetic"}, "notes_on_the_results": {"notes": ["HSE06 can hold up moments and open a false gap in a compound of a 4d or 5d metal that is really a metal, as many ruthenates and molybdates are.", "HSE06 with spin–orbit coupling isn't set up here for magnets. The change that the coupling makes in r²SCAN would leave a gap of 1.53 eV, but what it does to this partly filled shell there needn't hold in HSE06.", "The remaining notes are on the crystal's structure and ground state.", "In its magnetic order, a distortion strains the crystal by up to 0.8% and shifts atoms by up to 0.05 Å, which is averaged out in the structure that is given.", "By the formula's charges, its Ir has four 5d electrons, and in an octahedron spin–orbit coupling usually leaves such an ion with no moment (J = 0). So the real crystal may well have no moments on Ir, and no order of them. In our tests K₂OsBr₆ and Ba₂YIrO₆ kept their moments even with the coupling, though both are really non-magnetic (Warzanowski et al., doi:10.1103/PhysRevB.108.125120, 2023; and Hammerath et al., arXiv:1707.06027, 2017)."]}, "run_times": {"this_property": ["HSE06 single point with band energies, 2 runs (20 atoms, 32 k-points, spin-polarised): 82 s (bands at 3 k-points) and 90 s (bands at 7 k-points) on 16 vCPUs (AMD EPYC)."]}}